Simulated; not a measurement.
{"material": "amorphous SiO₂/largely crystalline HfO₂ with an oxide layer of 50% Ge and 50% Nb", "family": "dipole layers between amorphous silica and largely crystalline hafnia", "design": {"dopant": "Nb", "codopant": "Ge", "share": 50}, "added_cations_1e14_per_cm2": {"Ge": 3.63, "Nb": 3.63}, "method": "Learned potentials made this structure. NEP89 quenched the two films, and PET-MAD relaxed them, and then, with every mass set to 25 u, melted the middle of the stack at 5000 K, held it at 3200 K for 4.5 ps, cooled it to 1400 K in 9 ps and then to 100 K, and relaxed it. r²SCAN at 500 eV (PAW, Γ point, dipole correction) then relaxed it for up to 12 steps, towards 0.12 eV/Å. Atoms tagged 0 stayed where the potentials put them, and those tagged 2 moved as one body. The undoped stacks' and crystalline oxides' values were calculated beforehand in the DFT code, with the same PAW files. A threshold shift is the vacuum step of a blank, which is the same stack with a layer of HfO₂, less this stack's.", "check_against_measurements": "This method missed its check: for six elements, differences between mean shifts were 0.32 V off, where 0.25 was allowed and predicting no change gives 0.44. That supports a large change's direction, and not its size. The other quantities are unchecked. No measured shift was compared for Ge. No measured shift was compared for Nb.", "limits": "There is no silicon channel, gate metal or fixed charge, and the layer was put at the interface by hand. The potentials have no explicit long-range electrostatics. PET-MAD's energies favour large dipoles more than r²SCAN's do, so it probably exaggerates differences between layers. The slab's free faces can set its gap. The melt's height is fixed by an assumed volume for each oxide, which the added thickness mostly repeats.", "note": "This is one small glass. Its step scatters from glass to glass by 0.6 to 1.2 V, depending on the layer, so only the mean of many is a prediction. A state's shares are as the DFT code divides it among the atoms, and another division would give other shares.", "zero_of_the_shifts": "The blank only adds HfO₂ to HfO₂, which should shift nothing, yet its vacuum step lies 0.26 ± 0.05 V from that of the stack with no layer, for an unknown cause. So the zero of these shifts is unsure by about that much, and those from the blank were mostly more negative than the measured ones. This layer's mean shift is negative from the blank and positive from the stack with no layer, so the calculation doesn't show which way it moves a threshold.", "threshold_shift_of_all_cells_V": {"mean": -0.135, "standard_error": 0.064, "cells": 125, "mean_from_the_stack_with_no_layer": 0.124}, "r2SCAN": {"vacuum_step_hafnia_less_silica_eV": -0.534, "slab_gap_eV": 3.231, "highest_filled_state_shares": {"Si": 0.0, "O": 0.95, "Hf": 0.05, "Nb": 0.0, "Ge": 0.0}, "lowest_empty_state_shares": {"Si": 0.0, "O": 0.3, "Hf": 0.04, "Nb": 0.66, "Ge": 0.0}, "threshold_shift_V": -0.087, "largest_force_left_eV_per_angstrom": 0.262, "dopants": {"Ge": {"effective_coordination_number": 4.38, "oxygen_bond_angstrom": 1.796, "share_of_its_oxygens_on_Si": 0.62, "share_of_its_oxygens_on_Hf": 0.31}, "Nb": {"effective_coordination_number": 4.63, "oxygen_bond_angstrom": 1.91, "share_of_its_oxygens_on_Si": 0.33, "share_of_its_oxygens_on_Hf": 0.33}}, "Si_O_Si_bridges": 39, "oxygens_on_one_Si": 18, "O_O_bonds": 0}, "structure_from_the_learned_potentials": {"cell_angstrom": [10.5, 10.5, 30.0], "elements": "Si O O Si Si O O O O Si O O O Si O Si O Si O O O O Si O Si Si Si Si O O Si O O O Si Si Si Si O O O O Si O O O Si O O O O O O O O Si O O O O O O O O O Si O Si O Si O Si O O O Hf O O Hf O Hf Hf Hf O O Hf Hf O Hf O O O Hf O Hf O O O O O Hf Hf O O Hf O Hf O O O O O O Hf Hf O O Hf O O O O O Hf O Hf O O O Hf O Hf O O O Hf Hf O O Hf O O O O O O O O O O O O O Nb O Ge O O O Nb O O Ge Nb O O O Ge Nb Ge", "tags": "01111010111010101101110001110011001101001000010100111111110111100010000121221121212121122221121111212221221111211112212212112222221221121211212111111111111111111111111111", "positions_angstrom": [[6.169, 8.598, 8.835], [1.201, 9.835, 11.538], [9.38, 2.888, 10.409], [10.437, 9.719, 10.54], [6.782, 5.462, 12.49], [3.147, 6.063, 7.076], [0.469, 6.328, 11.635], [7.966, 6.501, 6.332], [5.515, 8.212, 10.284], [9.342, 9.563, 15.159], [7.588, 1.658, 12.12], [3.481, 0.656, 8.495], [2.711, 7.683, 11.244], [1.668, 5.991, 7.766], [5.096, 7.88, 13.137], [1.436, 3.488, 6.467], [0.289, 10.32, 15.565], [3.874, 1.38, 13.883], [7.749, 8.847, 9.026], [9.483, 5.521, 13.931], [5.033, 1.305, 10.493], [9.442, 8.419, 11.023], [9.06, 3.06, 6.812], [9.16, 4.525, 7.457], [2.323, 1.757, 8.683], [8.575, 2.923, 11.891], [4.074, 5.03, 12.079], [1.87, 6.39, 10.823], [2.502, 4.258, 5.454], [5.231, 5.897, 5.676], [9.15, 8.172, 9.368], [7.638, 4.249, 11.852], [0.892, 1.212, 9.205], [1.892, 6.64, 9.246], [5.327, 8.808, 11.803], [1.872, 0.263, 15.881], [6.396, 6.218, 6.82], [2.517, 9.034, 12.082], [6.425, 4.864, 7.757], [9.197, 1.808, 7.846], [8.635, 8.888, 16.509], [5.918, 7.503, 7.675], [6.14, 3.351, 7.18], [2.119, 2.193, 7.131], [5.834, 2.175, 8.249], [2.883, 2.669, 9.923], [3.899, 4.96, 6.103], [5.448, 5.764, 11.619], [10.445, 3.09, 5.872], [4.702, 3.563, 6.431], [2.841, 0.302, 14.572], [2.359, 8.423, 13.598], [2.804, 5.115, 11.087], [9.479, 2.988, 13.244], [3.954, 9.72, 11.813], [3.879, 2.246, 11.16], [4.55, 3.497, 11.923], [9.425, 0.454, 10.325], [7.493, 2.953, 6.297], [3.506, 5.642, 13.499], [7.766, 6.765, 12.339], [0.013, 9.039, 9.029], [8.191, 0.03, 14.454], [9.209, 6.753, 8.664], [0.376, 6.528, 6.845], [5.028, 0.92, 8.914], [6.701, 9.606, 12.103], [9.854, 1.72, 9.328], [5.696, 10.062, 8.414], [9.309, 6.097, 7.215], [1.32, 4.409, 7.826], [6.442, 5.181, 15.632], [7.501, 10.151, 22.729], [0.476, 0.677, 18.833], [2.247, 2.415, 24.494], [5.752, 3.786, 23.019], [5.667, 1.86, 16.749], [9.512, 5.054, 16.49], [4.003, 6.37, 24.122], [2.329, 8.772, 20.857], [2.251, 3.785, 23.021], [5.89, 10.132, 19.197], [9.25, 9.037, 23.022], [4.062, 0.393, 18.967], [5.754, 5.225, 24.545], [7.629, 2.354, 20.442], [0.428, 7.222, 20.355], [7.5, 7.625, 22.537], [0.503, 6.372, 24.122], [0.498, 7.624, 22.537], [9.251, 7.666, 24.495], [5.662, 8.81, 20.699], [2.143, 9.988, 19.213], [5.753, 10.475, 24.544], [3.741, 3.012, 16.67], [7.633, 8.788, 18.833], [9.193, 6.281, 20.386], [9.236, 3.452, 20.933], [2.248, 7.665, 24.497], [5.926, 1.063, 20.581], [2.25, 9.036, 23.023], [7.503, 6.371, 24.121], [3.996, 7.624, 22.538], [7.315, 3.49, 18.637], [0.501, 1.122, 24.119], [0.501, 10.149, 22.731], [0.465, 2.19, 20.366], [6.974, 6.498, 18.462], [2.24, 0.989, 20.599], [5.675, 8.955, 17.235], [0.497, 2.373, 22.535], [6.996, 6.712, 15.856], [0.723, 3.439, 18.934], [2.268, 4.664, 19.265], [7.556, 7.322, 20.408], [9.251, 10.475, 24.545], [3.994, 2.373, 22.536], [5.711, 4.883, 19.102], [0.503, 4.901, 22.732], [2.252, 10.474, 24.546], [2.384, 3.458, 20.924], [5.748, 2.416, 24.49], [3.996, 5.834, 19.008], [3.934, 7.261, 20.469], [2.254, 5.223, 24.546], [4.002, 1.122, 24.12], [9.248, 2.416, 24.491], [4.001, 4.9, 22.732], [5.749, 7.666, 24.493], [9.251, 3.787, 23.019], [9.172, 0.974, 20.582], [7.502, 1.123, 24.118], [4.0, 10.149, 22.732], [3.561, 8.311, 18.701], [2.183, 6.178, 20.745], [5.75, 9.037, 23.021], [4.021, 2.014, 20.443], [7.497, 2.376, 22.534], [5.807, 3.589, 20.803], [9.347, 10.025, 19.221], [9.252, 5.225, 24.545], [0.432, 8.713, 18.992], [7.502, 4.902, 22.729], [2.262, 1.596, 16.714], [9.18, 8.814, 20.881], [5.423, 0.824, 13.849], [5.329, 4.699, 16.733], [3.155, 1.54, 12.416], [5.814, 6.226, 20.69], [2.534, 4.531, 17.131], [6.233, 5.195, 14.001], [3.886, 2.746, 14.727], [4.077, 3.252, 18.825], [7.371, 2.365, 17.105], [7.458, 3.885, 15.725], [7.004, 0.427, 13.19], [4.017, 7.322, 15.725], [9.033, 2.087, 16.175], [2.516, 9.57, 16.878], [9.563, 3.66, 15.094], [0.828, 3.813, 15.314], [7.613, 0.872, 18.512], [3.668, 7.307, 14.008], [9.572, 6.931, 12.872], [9.691, 8.435, 14.011], [1.202, 6.828, 15.64], [0.928, 6.119, 18.545], [7.24, 7.83, 17.206], [0.845, 5.489, 16.68], [3.935, 8.477, 17.001]]}, "structure_after_r2SCAN": {"cell_angstrom": [10.5, 10.5, 30.0], "elements": "Si O O Si Si O O O O Si O O O Si O Si O Si O O O O Si O Si Si Si Si O O Si O O O Si Si Si Si O O O O Si O O O Si O O O O O O O O Si O O O O O O O O O Si O Si O Si O Si O O O Hf O O Hf O Hf Hf Hf O O Hf Hf O Hf O O O Hf O Hf O O O O O Hf Hf O O Hf O Hf O O O O O O Hf Hf O O Hf O O O O O Hf O Hf O O O Hf O Hf O O O Hf Hf O O Hf O O O O O O O O O O O O O Nb O Ge O O O Nb O O Ge Nb O O O Ge Nb Ge", "tags": "01111010111010101101110001110011001101001000010100111111110111100010000121221121212121122221121111212221221111211112212212112222221221121211212111111111111111111111111111", "positions_angstrom": [[6.169, 8.598, 8.835], [1.332, 9.915, 11.335], [9.482, 2.957, 10.315], [10.538, 9.772, 10.397], [6.947, 5.574, 12.338], [3.147, 6.063, 7.076], [0.605, 6.354, 11.621], [7.966, 6.501, 6.332], [5.552, 8.219, 10.282], [9.673, 9.747, 14.936], [7.734, 1.763, 12.014], [3.481, 0.656, 8.495], [2.811, 7.746, 11.166], [1.668, 5.991, 7.766], [5.001, 7.924, 13.084], [1.436, 3.488, 6.467], [0.62, 10.48, 15.368], [4.119, 1.497, 13.722], [7.749, 8.847, 9.026], [9.624, 5.657, 13.826], [5.09, 1.357, 10.462], [9.594, 8.449, 10.922], [9.06, 3.06, 6.812], [9.16, 4.525, 7.457], [2.323, 1.757, 8.683], [8.707, 3.033, 11.788], [4.239, 5.111, 12.003], [1.998, 6.428, 10.809], [2.502, 4.258, 5.454], [5.231, 5.897, 5.676], [9.175, 8.208, 9.3], [7.797, 4.36, 11.701], [0.892, 1.212, 9.205], [1.892, 6.64, 9.246], [5.369, 8.834, 11.804], [2.201, 0.384, 15.718], [6.396, 6.218, 6.82], [2.63, 9.124, 11.964], [6.425, 4.864, 7.757], [9.197, 1.808, 7.846], [9.058, 9.074, 16.31], [5.918, 7.503, 7.675], [6.14, 3.351, 7.18], [2.119, 2.193, 7.131], [5.834, 2.175, 8.249], [2.919, 2.722, 9.858], [3.899, 4.96, 6.103], [5.598, 5.843, 11.5], [10.445, 3.09, 5.872], [4.702, 3.563, 6.431], [3.17, 0.39, 14.437], [2.398, 8.608, 13.477], [2.958, 5.175, 11.017], [9.699, 3.122, 13.068], [4.051, 9.826, 11.684], [3.965, 2.357, 11.073], [4.719, 3.582, 11.783], [9.442, 0.461, 10.313], [7.493, 2.953, 6.297], [3.676, 5.662, 13.419], [7.915, 6.883, 12.17], [-0.01, 9.113, 8.873], [8.479, 0.173, 14.251], [9.209, 6.753, 8.664], [0.376, 6.528, 6.845], [5.028, 0.92, 8.914], [6.791, 9.605, 12.067], [9.854, 1.72, 9.328], [5.696, 10.062, 8.414], [9.309, 6.097, 7.215], [1.32, 4.409, 7.826], [6.852, 5.392, 15.44], [7.994, 10.392, 22.429], [0.934, 0.919, 18.577], [2.74, 2.656, 24.195], [6.244, 4.027, 22.72], [6.08, 2.058, 16.472], [10.086, 5.266, 16.281], [4.496, 6.611, 23.822], [2.8, 9.017, 20.566], [2.744, 4.026, 22.722], [6.308, 10.334, 18.925], [9.743, 9.278, 22.722], [4.518, 0.723, 18.653], [6.247, 5.466, 24.246], [8.096, 2.586, 20.164], [0.917, 7.493, 20.054], [7.992, 7.866, 22.238], [0.996, 6.613, 23.822], [0.991, 7.865, 22.238], [9.744, 7.907, 24.195], [6.145, 9.049, 20.462], [2.622, 10.264, 18.96], [6.246, 10.716, 24.245], [4.159, 3.06, 16.474], [8.053, 9.011, 18.587], [9.704, 6.526, 20.04], [9.714, 3.686, 20.624], [2.741, 7.906, 24.197], [6.402, 1.283, 20.276], [2.743, 9.277, 22.724], [7.996, 6.612, 23.822], [4.489, 7.865, 22.239], [7.76, 3.683, 18.365], [0.994, 1.363, 23.82], [0.994, 10.39, 22.432], [0.925, 2.448, 20.061], [7.453, 6.711, 18.167], [2.713, 1.254, 20.326], [6.159, 9.219, 16.879], [0.99, 2.614, 22.236], [7.43, 6.92, 15.582], [1.209, 3.71, 18.63], [2.768, 4.918, 18.973], [8.047, 7.542, 20.125], [9.744, 10.716, 24.246], [4.487, 2.614, 22.236], [6.168, 5.111, 18.788], [0.996, 5.142, 22.433], [2.745, 10.715, 24.246], [2.87, 3.721, 20.628], [6.241, 2.657, 24.191], [4.47, 6.116, 18.697], [4.439, 7.499, 20.195], [2.747, 5.464, 24.247], [4.494, 1.363, 23.82], [9.741, 2.657, 24.191], [4.494, 5.141, 22.432], [6.242, 7.907, 24.194], [9.744, 4.028, 22.72], [9.619, 1.208, 20.264], [7.995, 1.364, 23.818], [4.493, 10.39, 22.432], [4.229, 8.682, 18.502], [2.648, 6.434, 20.422], [6.243, 9.278, 22.721], [4.508, 2.266, 20.168], [7.989, 2.617, 22.235], [6.269, 3.815, 20.518], [9.803, 10.246, 18.92], [9.745, 5.466, 24.246], [0.916, 8.961, 18.682], [7.995, 5.143, 22.43], [2.631, 1.713, 16.549], [9.682, 9.043, 20.579], [5.647, 0.928, 13.699], [5.793, 4.902, 16.573], [3.259, 1.674, 12.341], [6.299, 6.458, 20.391], [3.007, 4.654, 16.828], [6.482, 5.289, 13.862], [4.186, 2.878, 14.538], [4.533, 3.521, 18.569], [7.794, 2.54, 16.85], [7.935, 4.143, 15.562], [7.198, 0.48, 13.041], [4.406, 7.47, 15.612], [9.455, 2.271, 15.937], [2.889, 9.696, 16.691], [9.961, 3.843, 14.866], [1.25, 3.967, 14.989], [8.049, 1.053, 18.187], [3.514, 7.315, 14.051], [9.706, 7.054, 12.738], [9.965, 8.583, 13.82], [1.942, 6.797, 15.05], [1.492, 6.398, 18.11], [7.657, 8.047, 16.935], [1.414, 5.63, 16.33], [4.415, 8.716, 16.759]]}, "run_times": ["melt and quench of 2 cells with the learned potential PET-MAD, 64 runs (170 atoms): 2,487 to 5,472 s each on 4 vCPUs (AMD EPYC, Intel Xeon).", "r²SCAN relaxation, 128 runs (170 atoms): 121 to 1,749 s each on 16 vCPUs (AMD EPYC, Intel Xeon).", "HSE06 single point, 4 runs (170 atoms): 461 to 986 s each on 16 vCPUs (AMD EPYC, Intel Xeon)."]}